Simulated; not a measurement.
{"formula": "YRhCuSi2", "space_group": "I-4m2", "property": "electric field gradients and quadrupole couplings", "method": {"name": "r²SCAN", "program": "dft", "known_error": "In our tests on 74 crystals, 83 quadrupole couplings of various elements lay typically 10% from the measured ones, and within 25% four times in five, though small ones can be far off."}, "notes": ["The gradients are for atoms at rest. Vzz is the tensor's principal value of largest size. A coupling is the size of eQVzz/h, for the isotope's tabulated quadrupole moment Q (Stone, IAEA, INDC(NDS)-0833, 2021)."], "caution": "Some of these results are doubtful; see the notes after them.", "values": {"sites": {"Y": {"Vzz_1e21_V_per_m2": -0.17, "asymmetry": 0.0}, "Rh": {"Vzz_1e21_V_per_m2": -3.22, "asymmetry": 0.0}, "Cu": {"Vzz_1e21_V_per_m2": 1.8, "asymmetry": 0.0, "Vzz_axis": "along c", "isotope": "63Cu", "quadrupole_coupling_size_MHz": 9.57, "highest_NQR_line_MHz": 4.78}, "Si": {"Vzz_1e21_V_per_m2": -1.63, "asymmetry": 0.57}}}, "structure": {"cell": {"a": 4.022, "c": 9.891}, "sites": [["Y", "2a", 0, 0, 0], ["Rh", "2c", 0, 0.5, 0.25], ["Cu", "2d", 0, 0.5, 0.75], ["Si", "4e", 0, 0, 0.38]], "relaxed_in": "r²SCAN", "starting_structure": "a calculated one from the Alexandria database"}, "ground_state": {"method": "r²SCAN", "program": "dft", "energy_above_hull_meV_per_atom": 60, "magnetic_order": "none"}, "notes_on_the_results": {"notes": ["By Löwdin's projections, Cu's d orbitals hold 9.67 electrons, and dxy + dx²−y² − (dxz + dyz)/2 − dz² is +0.02, with z along the axis of Vzz. These counts move charge from anions to cations, so they compare only between sites with like neighbours, and to about 0.03 electron. A positive imbalance makes Vzz more positive, but uneven p orbitals, which aren't counted, often outweigh it.", "At Y, Rh and Si, a coarser mesh of k-points may change the gradient by up to a quarter, or by 0.04 × 10²¹ V/m² where it is small."]}, "run_times": {"this_property": ["r²SCAN single point with electric field gradients, 2 runs (5 atoms): 24 s (2,304 k-points) and 39 s (4,800 k-points) on 4 vCPUs (AMD EPYC).", "r²SCAN single point (5 atoms, 1,125 k-points): 17 s on 4 vCPUs (AMD EPYC).", "Together these used 5.3 vCPU-minutes."]}}